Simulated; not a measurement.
{"formula": "MgCo5Al4", "space_group": "P4/mmm", "property": "magnetic ordering temperature, exchange couplings and magnons", "method": {"name": "r²SCAN linear response, with a classical Monte Carlo", "program": "The DFT code and UppASD 6.0.2"}, "notes": ["The spins are turned slightly, with all the electrons free to relax, and the energy is mapped on E = −Σ J e·e over pairs of unit vectors, so a positive J favours parallel spins.", "The response is on a k-mesh of 459 points, with 212 empty bands and a smearing of 0.1 eV.", "The model leaves out anisotropy, which can hold a collinear order against a small gain.", "The Curie–Weiss temperature is much rougher than an ordering temperature, and can have the wrong sign where couplings compete.", "A coupling's neighbours are the number of such pairs that an atom of its first site has, on average.", "An element's sites are numbered as they come in the structure.", "The remaining notes are on the crystal's structure and ground state.", "r²SCAN puts the magnetic metals Cr, Fe and Co too low in energy beside many of their compounds, so one that has been made can seem unstable, most of all where that element is among its competing phases."], "caution": "Some of these results are doubtful; see the notes after them.", "values": {"neel_temperature_K": null, "mean_field_temperature_K": null, "curie_weiss_temperature_K": -201, "model_keeps_the_order": false, "magnon_bandwidth_meV": null, "chief_couplings": [{"pair": "Co2–Co3", "distance_Å": 2.76, "neighbours": 1, "spins": "opposed", "J_meV": -2.57}, {"pair": "Co2–Co3", "distance_Å": 3.97, "neighbours": 2, "spins": "opposed", "J_meV": -1.18}, {"pair": "Co2–Co3", "distance_Å": 3.97, "neighbours": 2, "spins": "parallel", "J_meV": -0.87}, {"pair": "Co1–Co3", "distance_Å": 2.79, "neighbours": 2, "spins": "opposed", "J_meV": -4.96}, {"pair": "Co1–Co3", "distance_Å": 4.0, "neighbours": 4, "spins": "opposed", "J_meV": -3.64}, {"pair": "Co1–Co3", "distance_Å": 4.0, "neighbours": 4, "spins": "parallel", "J_meV": -1.89}, {"pair": "Co1–Co1", "distance_Å": 2.86, "neighbours": 2, "spins": "opposed", "J_meV": -4.65}, {"pair": "Co1–Co1", "distance_Å": 2.86, "neighbours": 2, "spins": "parallel", "J_meV": 0.62}, {"pair": "Co1–Co1", "distance_Å": 4.04, "neighbours": 4, "spins": "opposed", "J_meV": -4.96}, {"pair": "Co1–Co1", "distance_Å": 5.71, "neighbours": 2, "spins": "parallel", "J_meV": 5.47}, {"pair": "Co1–Co1", "distance_Å": 5.71, "neighbours": 2, "spins": "parallel", "J_meV": -0.1}, {"pair": "Co2–Co2", "distance_Å": 2.86, "neighbours": 4, "spins": "half opposed", "J_meV": -1.26}, {"pair": "Co2–Co2", "distance_Å": 3.25, "neighbours": 1, "spins": "opposed", "J_meV": -1.51}, {"pair": "Co3–Co3", "distance_Å": 2.86, "neighbours": 2, "spins": "opposed", "J_meV": -4.05}, {"pair": "Co3–Co3", "distance_Å": 2.86, "neighbours": 2, "spins": "parallel", "J_meV": 1.48}, {"pair": "Co3–Co3", "distance_Å": 4.04, "neighbours": 4, "spins": "opposed", "J_meV": -4.22}]}, "structure": {"cell": {"a": 2.857, "c": 14.35}, "sites": [["Mg", "1a", 0, 0, 0], ["Co", "1d", 0.5, 0.5, 0.5], ["Co", "2h", 0.5, 0.5, 0.1132], ["Co", "2h", 0.5, 0.5, 0.3053], ["Al", "2g", 0, 0, 0.2046], ["Al", "2g", 0, 0, 0.4017]], "relaxed_in": "r²SCAN", "starting_structure": "a calculated one from the Alexandria database"}, "ground_state": {"method": "r²SCAN", "program": "dft", "energy_above_hull_meV_per_atom": 65, "magnetic_order": "antiferromagnetic"}, "notes_on_the_results": {"notes": ["In this calculation it is a metal.", "All of one atom's couplings add up to: Co1 +58.1, Co2 +2.29, Co3 +49.7 meV. In such a sum each counts as positive where it favours this order. The model fades them out between 7 and 14 Å, and each sum is of the faded ones, though the chief couplings are given whole. Pairs that the crystal's symmetry relates have different couplings in this order, which no Heisenberg model on a rigid lattice would give. One cause may be that the order strains the cell, so that the pairs' lengths differ from those listed by up to 0.02 Å. The couplings are therefore averaged, and then add up to: Co1 +41.1, Co2 +1.45, Co3 +34.0 meV. In the model, parallel spins lie 34 meV per spin above this order, with the structure held.", "Cooled in UppASD, the model ends in a spiral or canted state, 0.31 meV per spin below this order. That gain is 2.7% of the cooled state's energy. In that state the Co1–Co3 pairs at 4.00 Å that are opposed in this order have a mean cosine of +1.00, and the Co1–Co3 pairs at 4.00 Å that are parallel in this order have a mean cosine of −1.00. That is for the averaged couplings. With those that were calculated, a small turn lowers this order's energy.", "In a classical Monte Carlo (UppASD) the cooled state orders at 99 K, against 140 K in mean field. Since that state isn't the collinear order that was calculated, neither of its temperatures is given as a value. Couplings from small turns may not hold so far from the calculated order, so they suggest only that turning some spins would lower it. In one direction its order has next to no stiffness, since its layers or chains are hardly coupled or since couplings cancel, and a lone layer or chain of such spins never quite orders. So the Monte Carlo's figure is only an estimate: the temperature at which the order spreads across the finite sample that was simulated, or across one of its layers. Whether and where the real crystal orders would depend on its anisotropy and on quantum fluctuations, which are left out.", "The remaining notes are on the crystal's structure and ground state.", "DFT often gives a metal weak moments that the real one lacks, so this one's may not be real.", "In its magnetic order, a distortion strains the crystal by up to 0.7%, which is averaged out in the structure that is given."]}, "run_times": {"this_property": ["r²SCAN single point (20 atoms, 60 k-points, spin-polarised, light settings): 19 s on 4 vCPUs (AMD EPYC).", "r²SCAN single point with exchange couplings (20 atoms, 459 k-points, spin-polarised): 2.3 h on 16 vCPUs (AMD EPYC).", "UppASD, classical Heisenberg Monte Carlo temperature scan with the model's ground state (10 spins and 2,360 couplings per cell, supercells of some thousands of spins): 2.3 min on 16 vCPUs (AMD EPYC).", "Together these used 37 vCPU-hours."]}}